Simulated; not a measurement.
{"material": "amorphous Ta₀.₈Sc₀.₂O₂.₃ on 4H-SiC", "family": "amorphous insulators on GaN and silicon carbide", "design": {"channel": "4H-SiC", "host": "Ta", "guest": "Sc", "share": 0.2, "nitrogen": 0}, "what": "one cell of amorphous Ta₀.₈Sc₀.₂O₂.₃", "formula": "Sc6Ta24O69", "method": "Quenched from the melt with the learned potential PET-MAD, which also gave the vibrations, and relaxed with its cell in r²SCAN (our DFT code). The gap with vibrations is from one snapshot, so its difference from the gap at rest is noisy. A gap is at Γ. It passes over one filled level for every 20 anions, and up to as many empty ones that are spread over fewer than ten atoms. The optical permittivity is from r²SCAN in VASP.", "check_against_measurements": {"summary": "Barriers for holes were compared with 18 photoemission values from three groups, mostly of simple oxides on GaN. A change of insulator within one group's values was 0.63 eV off, against 1.03 eV for predicting no change, but among the metal oxides alone it was hardly better than predicting no change. Barriers for electrons failed the same check (1.6 eV off, no better than no change), and oxynitrides, the interface's own dipole and the other properties are unchecked.", "properties": {"barrier for holes": {"bar": "missed, with an error in a change of 0.63 eV, where 0.5 was allowed and predicting no change gives 1.03", "least_change_taken_as_resolved": "0.65 eV"}}, "failed": {"barrier for electrons": "an error in a change of 1.63 eV, against a bar of 0.50 and 1.60 for predicting no change"}}, "known_limit": "Against 12 measured cases on GaN and SiC, ten of this method's conduction edges were within about 0.8 eV, as often high as low. MgO's was about 3 eV too low, and that of an oxide of Al and Ti 1.5 eV too high. So a change in the barrier for electrons between insulators was no better than predicting none.", "caveats": ["By our own rule, a cell is partly crystallised if its cations' strongest Bragg peak is over half a perfect crystal's. Glassy ones have 0.15 to 0.4 of it, and some lie between.", "The hybrid's gaps of these glasses can miss those of real films by about 2 eV either way. Silica's is 9.9 eV against a measured 8.9 (Afanas'ev and Stesmans, 2000), and MgO's barriers on GaN are 2.3 eV for holes and 0.1 for electrons, against a measured 1.2 and 2.8 (Supardan and colleagues, 2019)."], "quench_ps": 14.1, "partly_crystallised": false, "density_g_cm3": 6.981, "optical_permittivity_zz": 4.289, "gap_ev": {"r2scan": 3.772, "hse06": 4.836, "dielectric_dependent_pbe0": 5.449, "dielectric_dependent_pbe0_with_vibrations": 5.181}, "cations": {"Sc": {"anions_around": 6.167, "median_bond_angstrom": 2.112}, "Ta": {"anions_around": 5.792, "median_bond_angstrom": 1.965}}, "largest_force_left_ev_angstrom": 0.057, "structure_from_learned_potential": {"lattice_angstrom": [[11.111, 0.0, 0.0], [0.0, 11.111, 0.0], [0.0, 0.0, 11.111]], "sites_fractional": [["O", 0.3788, 0.0591, 0.4872], ["O", 0.2732, 0.2954, 0.5245], ["O", 0.9833, 0.4244, 0.105], ["Sc", 0.0051, 0.1792, 0.7677], ["Sc", 0.8577, 0.4244, 0.275], ["O", 0.1967, 0.994, 0.3064], ["Ta", 0.5588, 0.3285, 0.6881], ["Ta", 0.1455, 0.9441, 0.4557], ["O", 0.0533, 0.6488, 0.0132], ["O", 0.7761, 0.8336, 0.7749], ["Ta", 0.8166, 0.9396, 0.9059], ["O", 0.1, 0.5566, 0.8114], ["O", 0.4009, 0.5788, 0.7179], ["Ta", 0.4454, 0.8333, 0.4541], ["O", 0.1165, 0.2672, 0.3215], ["O", 0.8266, 0.0325, 0.0616], ["O", 0.5017, 0.761, 0.1169], ["O", 0.9849, 0.7579, 0.7031], ["O", 0.4358, 0.2145, 0.6638], ["O", 0.2236, 0.9568, 0.6361], ["Ta", 0.5153, 0.0738, 0.3672], ["Ta", 0.8821, 0.3661, 0.6046], ["O", 0.1965, 0.1725, 0.7578], ["O", 0.9248, 0.1796, 0.5888], ["O", 0.6174, 0.1791, 0.0529], ["O", 0.6739, 0.0753, 0.2847], ["O", 0.9816, 0.0138, 0.4039], ["O", 0.2183, 0.8322, 0.8938], ["Ta", 0.8245, 0.6913, 0.6966], ["O", 0.1366, 0.1159, 0.5132], ["Ta", 0.2365, 0.2765, 0.9133], ["O", 0.1972, 0.5335, 0.5441], ["Sc", 0.611, 0.3667, 0.0499], ["O", 0.5393, 0.2431, 0.4073], ["Sc", 0.1604, 0.5393, 0.1175], ["Ta", 0.6604, 0.698, 0.1034], ["Ta", 0.528, 0.6011, 0.8288], ["O", 0.4153, 0.976, 0.0385], ["O", 0.6955, 0.7412, 0.2671], ["Ta", 0.7611, 0.1481, 0.1641], ["O", 0.444, 0.7572, 0.8685], ["O", 0.7169, 0.3211, 0.6317], ["Ta", 0.88, 0.5053, 0.9869], ["Ta", 0.2355, 0.5435, 0.7048], ["Ta", 0.0752, 0.7262, 0.8425], ["Ta", 0.1783, 0.4032, 0.4219], ["O", 0.8614, 0.3164, 0.416], ["O", 0.6456, 0.9779, 0.9118], ["O", 0.436, 0.8187, 0.6281], ["O", 0.7472, 0.7975, 0.0165], ["O", 0.5775, 0.9456, 0.4682], ["O", 0.9224, 0.1853, 0.2302], ["O", 0.535, 0.424, 0.8306], ["O", 0.7913, 0.5694, 0.1171], ["O", 0.2383, 0.8642, 0.1219], ["O", 0.9407, 0.7896, 0.2327], ["Ta", 0.5035, 0.402, 0.3705], ["Sc", 0.0603, 0.8116, 0.1051], ["O", 0.4178, 0.1416, 0.2369], ["O", 0.8773, 0.6174, 0.8568], ["Ta", 0.5232, 0.0919, 0.9157], ["O", 0.7685, 0.3974, 0.945], ["O", 0.2655, 0.3973, 0.7982], ["O", 0.9778, 0.851, 0.9372], ["O", 0.2773, 0.8231, 0.446], ["O", 0.9415, 0.3454, 0.7582], ["O", 0.8642, 0.594, 0.3618], ["O", 0.5978, 0.1943, 0.8099], ["O", 0.3362, 0.4426, 0.3531], ["O", 0.5873, 0.5767, 0.9934], ["O", 0.5239, 0.6848, 0.4257], ["O", 0.409, 0.0035, 0.8024], ["O", 0.6623, 0.4891, 0.3793], ["O", 0.7599, 0.7373, 0.54], ["O", 0.6577, 0.6271, 0.7362], ["O", 0.3883, 0.2123, 0.9452], ["O", 0.3006, 0.6317, 0.0397], ["Ta", 0.6971, 0.6539, 0.4086], ["Ta", 0.3119, 0.0262, 0.172], ["O", 0.5073, 0.4234, 0.5561], ["O", 0.0731, 0.5036, 0.3173], ["O", 0.8656, 0.5356, 0.6132], ["O", 0.8865, 0.0594, 0.8189], ["Ta", 0.9884, 0.181, 0.4255], ["O", 0.2135, 0.3717, 0.0574], ["Ta", 0.3254, 0.8702, 0.7431], ["Ta", 0.0148, 0.685, 0.3378], ["O", 0.0474, 0.3569, 0.5275], ["Sc", 0.0724, 0.2494, 0.1286], ["O", 0.2013, 0.1257, 0.0977], ["O", 0.0678, 0.23, 0.9404], ["O", 0.524, 0.4105, 0.2027], ["O", 0.0506, 0.7931, 0.4601], ["Ta", 0.3597, 0.7857, 0.0255], ["O", 0.1435, 0.689, 0.2269], ["O", 0.7448, 0.3245, 0.172], ["O", 0.2155, 0.7182, 0.7154], ["Ta", 0.2902, 0.1512, 0.6065], ["O", 0.4339, 0.9266, 0.2973]]}, "structure_after_r2scan": {"lattice_angstrom": [[11.065, -0.039, -0.034], [-0.039, 11.201, 0.16], [-0.034, 0.16, 10.973]], "sites_fractional": [["O", 0.3777, 0.0608, 0.4911], ["O", 0.2714, 0.2926, 0.5223], ["O", 0.986, 0.4184, 0.1046], ["Sc", 0.0036, 0.1843, 0.7691], ["Sc", 0.8638, 0.4279, 0.2678], ["O", 0.1941, 0.9998, 0.3026], ["Ta", 0.5565, 0.3324, 0.6857], ["Ta", 0.1441, 0.9452, 0.4556], ["O", 0.0542, 0.6422, 0.017], ["O", 0.7788, 0.8417, 0.7682], ["Ta", 0.818, 0.9391, 0.9078], ["O", 0.0953, 0.552, 0.8122], ["O", 0.3978, 0.5776, 0.7226], ["Ta", 0.4471, 0.8348, 0.4572], ["O", 0.1137, 0.27, 0.3227], ["O", 0.825, 0.027, 0.0643], ["O", 0.506, 0.7545, 0.1244], ["O", 0.9866, 0.7608, 0.6966], ["O", 0.4303, 0.2209, 0.6658], ["O", 0.2193, 0.9539, 0.639], ["Ta", 0.5153, 0.0778, 0.3713], ["Ta", 0.8777, 0.3726, 0.6006], ["O", 0.1954, 0.1699, 0.7627], ["O", 0.9221, 0.1821, 0.591], ["O", 0.6212, 0.1751, 0.0485], ["O", 0.6744, 0.0799, 0.2907], ["O", 0.9774, 0.0147, 0.4091], ["O", 0.2158, 0.8268, 0.8995], ["Ta", 0.8225, 0.7017, 0.6927], ["O", 0.136, 0.1156, 0.5133], ["Ta", 0.2373, 0.2711, 0.9204], ["O", 0.198, 0.5355, 0.5406], ["Sc", 0.6128, 0.362, 0.0443], ["O", 0.5352, 0.2448, 0.4113], ["Sc", 0.1633, 0.534, 0.128], ["Ta", 0.6647, 0.6901, 0.1043], ["Ta", 0.5272, 0.6015, 0.8312], ["O", 0.4196, 0.975, 0.0387], ["O", 0.7018, 0.7396, 0.2662], ["Ta", 0.7617, 0.1458, 0.1631], ["O", 0.4421, 0.756, 0.8724], ["O", 0.7127, 0.3236, 0.6226], ["Ta", 0.8883, 0.5054, 0.9822], ["Ta", 0.2322, 0.5408, 0.7056], ["Ta", 0.0711, 0.7208, 0.8413], ["Ta", 0.1782, 0.4025, 0.4244], ["O", 0.8621, 0.3189, 0.4121], ["O", 0.6465, 0.9777, 0.9075], ["O", 0.4325, 0.8159, 0.6326], ["O", 0.7433, 0.7911, 0.009], ["O", 0.576, 0.9481, 0.4753], ["O", 0.9243, 0.1793, 0.2307], ["O", 0.5401, 0.4254, 0.8294], ["O", 0.8001, 0.5667, 0.1153], ["O", 0.2447, 0.8631, 0.1275], ["O", 0.9436, 0.7856, 0.2278], ["Ta", 0.4987, 0.4022, 0.3652], ["Sc", 0.0675, 0.806, 0.1022], ["O", 0.4186, 0.1435, 0.2354], ["O", 0.8837, 0.6264, 0.8547], ["Ta", 0.5244, 0.0906, 0.9109], ["O", 0.7698, 0.4061, 0.9396], ["O", 0.2613, 0.3941, 0.8], ["O", 0.9771, 0.8469, 0.9362], ["O", 0.2772, 0.8293, 0.4463], ["O", 0.9352, 0.3479, 0.7572], ["O", 0.8642, 0.5907, 0.3639], ["O", 0.6007, 0.1938, 0.8033], ["O", 0.3311, 0.4477, 0.3432], ["O", 0.5855, 0.5723, 0.9976], ["O", 0.527, 0.6898, 0.4293], ["O", 0.4062, 0.0049, 0.7978], ["O", 0.6539, 0.4915, 0.3718], ["O", 0.7645, 0.7464, 0.5321], ["O", 0.6559, 0.6373, 0.738], ["O", 0.395, 0.2132, 0.9442], ["O", 0.3028, 0.6296, 0.05], ["Ta", 0.6987, 0.6515, 0.4096], ["Ta", 0.3154, 0.0265, 0.1699], ["O", 0.5016, 0.4285, 0.5524], ["O", 0.0673, 0.5012, 0.3143], ["O", 0.8533, 0.5394, 0.6135], ["O", 0.8892, 0.0611, 0.8226], ["Ta", 0.985, 0.1806, 0.4282], ["O", 0.2162, 0.3709, 0.0588], ["Ta", 0.3233, 0.8671, 0.7482], ["Ta", 0.016, 0.6834, 0.3397], ["O", 0.0456, 0.3616, 0.5315], ["Sc", 0.0728, 0.2459, 0.1317], ["O", 0.2093, 0.13, 0.0862], ["O", 0.0641, 0.2336, 0.9424], ["O", 0.5224, 0.4003, 0.1967], ["O", 0.0505, 0.7944, 0.4583], ["Ta", 0.3635, 0.7816, 0.0333], ["O", 0.1476, 0.6875, 0.232], ["O", 0.7491, 0.3207, 0.1667], ["O", 0.2143, 0.7144, 0.7196], ["Ta", 0.2888, 0.1471, 0.6112], ["O", 0.4356, 0.9309, 0.2988]]}, "run_times": ["r²SCAN and HSE06 on the channel's crystal in our DFT code (8 atoms): 8 s on 16 vCPUs (Intel Xeon).", "melt, quench and vibrations of the glass with PET-MAD, 6 runs (99 atoms): 1,970 to 3,091 s each on 4 vCPUs (AMD EPYC).", "r²SCAN relaxation of the glass in our DFT code, 6 runs (99 atoms): 125 to 1,124 s each on 16 vCPUs (AMD EPYC, Intel Xeon).", "levels of the glass in our DFT code, once with HSE06 and twice with dielectric-dependent PBE0, 6 runs (99 atoms): 198 to 1,037 s each on 16 vCPUs (AMD EPYC, Intel Xeon).", "melt and quench of the insulator on the channel with PET-MAD, 10 runs (279 atoms): 1,355 to 2,240 s each on 16 vCPUs (AMD EPYC).", "r²SCAN relaxation of the stack in our DFT code, 10 runs (375 atoms): 198 to 651 s each on 16 vCPUs (AMD EPYC, Intel Xeon)."]}